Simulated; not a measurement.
{"material": "amorphous Al₆₂Y₃₈ oxide", "nominal_atomic_percent": {"Al": 24.8, "O": 60.0, "Y": 15.2}, "how_its_cells_were_made": "The learned potential PET-MAD-S 1.6 cooled 6 melts of about 100 atoms (starting temperature 3200 to 4100 K) at 70 to 91 K/ps, with its pressure corrected to DFT's, to 45% of their starting temperature, and then to 300 K in a few ps. VASP, in r²SCAN+rVV10 without spin, then relaxed each glass's atoms and volume at 0 K. Springs kept the hot anions from pairing. So fast a quench leaves more disorder than a real glass has, and the composition may really crystallise or unmix.", "cell": "Number 5 of 6. One cell's values scatter about the glass's.", "atoms_in_the_cell": {"Al": 25, "O": 60, "Y": 15}, "structure": {"method": "A learned potential's quench, last relaxed in r²SCAN+rVV10 by our DFT code.", "cubic_cell_side_angstrom": 10.613, "positions_angstrom": {"Al": [[0.58, 2.32, 4.72], [2.09, 7.68, 6.97], [7.32, 1.6, 8.07], [4.62, 3.02, 7.23], [5.74, 6.89, 2.97], [5.65, 10.04, 3.83], [7.63, 1.13, 0.45], [0.21, 1.18, 10.48], [1.4, 6.75, 1.97], [7.66, 5.11, 4.72], [8.61, 0.17, 3.09], [5.16, 10.24, 9.78], [8.12, 9.85, 5.87], [3.1, 8.04, 4.4], [7.02, 8.79, 1.36], [10.01, 2.81, 7.95], [4.44, 5.5, 5.08], [5.0, 2.91, 0.13], [2.88, 1.49, 9.37], [3.74, 8.98, 1.7], [1.91, 3.19, 1.4], [3.86, 5.04, 2.38], [8.69, 2.27, 5.03], [8.44, 6.04, 1.91], [10.05, 8.91, 0.93]], "O": [[2.16, 9.01, 5.77], [4.4, 4.15, 3.88], [4.8, 9.14, 5.12], [2.1, 5.08, 2.18], [0.42, 3.77, 0.61], [0.48, 7.51, 0.6], [1.02, 6.36, 6.42], [1.43, 2.33, 2.92], [3.12, 2.81, 8.22], [7.34, 3.46, 5.24], [3.67, 9.82, 0.16], [4.4, 4.65, 6.63], [7.89, 0.86, 6.55], [0.04, 1.39, 8.75], [7.69, 4.77, 2.95], [9.91, 3.48, 4.14], [5.3, 9.76, 8.05], [7.56, 8.49, 6.85], [1.72, 0.92, 5.31], [9.32, 1.54, 0.73], [0.37, 10.05, 0.0], [3.48, 6.87, 5.84], [1.75, 3.7, 5.28], [3.41, 7.88, 8.18], [3.8, 3.33, 1.45], [8.5, 8.42, 0.36], [7.37, 7.35, 2.38], [2.95, 7.5, 1.1], [7.4, 9.97, 4.25], [10.11, 2.24, 6.3], [0.71, 8.47, 7.97], [9.06, 5.95, 5.27], [7.41, 10.49, 1.69], [4.02, 6.65, 3.54], [8.44, 2.88, 8.63], [8.03, 1.88, 3.26], [6.07, 6.66, 8.68], [5.4, 8.78, 2.5], [8.47, 5.07, 0.42], [4.42, 1.8, 6.0], [9.81, 9.53, 2.53], [2.18, 5.85, 9.4], [6.15, 6.17, 4.77], [0.18, 4.29, 8.21], [6.08, 2.78, 8.07], [8.84, 6.49, 8.69], [1.88, 1.78, 0.16], [9.91, 0.87, 4.25], [5.14, 4.41, 9.89], [5.08, 1.03, 3.42], [2.9, 9.46, 3.17], [9.83, 9.35, 5.81], [7.15, 0.45, 9.5], [6.59, 2.53, 0.87], [10.16, 5.89, 2.38], [2.43, 0.08, 8.39], [1.42, 7.41, 3.65], [5.24, 5.82, 1.59], [4.57, 1.38, 9.96], [5.95, 8.78, 10.55]], "Y": [[3.78, 10.5, 6.63], [9.65, 7.29, 6.84], [9.41, 3.41, 1.99], [5.33, 7.72, 6.91], [7.21, 4.7, 9.16], [6.22, 2.92, 3.11], [0.54, 0.03, 7.12], [7.5, 8.3, 9.07], [2.15, 4.66, 7.44], [0.79, 9.77, 4.03], [0.46, 5.39, 4.44], [4.27, 6.36, 10.05], [1.98, 8.7, 9.79], [10.58, 5.54, 9.99], [3.28, 2.17, 4.17]]}}, "density": {"method": "The volume that VASP's r²SCAN+rVV10 gave after the learned potential's quench.", "known_error": "It was 4% from the measured density (root mean square) in 45 oxide glasses and dense films.", "g_per_cm3": 4.12}, "thermal_conductivity": {"method": "Calculated by the harmonic theory of Allen and Feldman, in r²SCAN+rVV10 without spin, by our plane-wave PAW DFT code. That relaxed the cell's atoms again at its volume, to 0.003 eV/Å, and found its force constants by perturbation theory, at 500 eV and Γ. They were interpolated to 4×4×4 wavevectors, with the long-ranged forces of the Born charges. A mode's diffusivity sums its couplings to the others by the heat flux, and we gave that sum's delta function a Gaussian's standard deviation of 1.3 meV, which is four spacings of the lower half of the modes. The modes have Bose–Einstein statistics, and the structure is frozen at every temperature. Anharmonicity, the long free paths of sound waves, any electrons' heat and a film's interfaces are left out.", "known_error": "It usually reads low, and it failed its check on films. For about 55 bulk oxide glasses at room temperature, it gave a median 0.8 of the measured value, and 0.65 to 1.1 for eight in ten. About a quarter of those were measured as diffusivities, which we multiplied by our own heat capacities. For 19 oxide and nitride films the median was 0.8 too, but that range was 0.5 to 1.6, and it predicted the changes between one laboratory's films no better than assuming none. In–Zn and In–Ga–Zn oxides read 0.45 to 0.75, and no oxide of Hf or Zr could be checked. Other temperatures are nearly unchecked, and the cold values can be much lower still, as Si₃N₄'s was at 100 K.", "at_300_k_w_per_m_k": 1.09, "along_x_y_and_z_at_300_k_w_per_m_k": [1.19, 1.0, 1.08], "by_temperature_w_per_m_k": {"100 K": 0.471, "150 K": 0.702, "200 K": 0.874, "250 K": 0.998, "300 K": 1.09, "400 K": 1.2, "500 K": 1.27, "600 K": 1.3}}, "dielectric_response": {"method": "Perturbation theory in r²SCAN+rVV10 by our DFT code, on a shifted 2×2×2 mesh, with the ions' part from the harmonic modes at Γ. One soft mode can dominate that part in a cell.", "known_error": "These weren't themselves checked against measurements. In 356 oxide cells both constants were a median 2% above those of a method in VASP, whose static constant erred by about 25% against measured oxides. That one was 1.6 to 1.8 times too high for five of nine films with much La or Zr, and only 0.4 to 0.6 of the four highest measured constants, those of Nb₂O₅, SrTa₂O₆, LaLuO₃ and a bismuth borate.", "electronic_dielectric_constant": 3.29, "static_dielectric_constant": 12.3, "mean_born_charges_e": {"Al": 2.8, "O": -2.07, "Y": 3.62}}, "run_times": ["r²SCAN+rVV10 relaxation, perturbation theory with a field and Allen–Feldman sums in our DFT code (100 atoms): 401 s on 16 vCPUs (AMD EPYC)."]}